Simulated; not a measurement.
{"formula": "MoMn2Pt9", "space_group": "P4/mmm", "property": "plasma frequency and Fermi velocity", "method": {"name": "r²SCAN", "program": "The DFT code and BoltzTraP2 26.3.1", "known_error": "In our tests on 28 metals, its plasma frequencies missed the measured ones by 13% in the median and were mostly too high, most of all in the magnets Fe and FeSn, at 1.7 and 2.6 times the measured."}, "notes": ["BoltzTraP2 interpolated the bands from 728 irreducible k-points. The sums over the Fermi surface are at 300 K, without spin–orbit coupling. The plasma frequency is Drude's, unscreened. All electrons are taken to have one mean free path λ, which isn't calculated. Correlations that make electrons heavier are left out.", "These are the figures of the magnetic order that is given, and can change much with that order.", "The remaining notes are on the crystal's structure and ground state.", "r²SCAN can give a metal moments that are too large, or that the real one lacks, and can choose the wrong order."], "structure": {"cell": {"a": 3.92, "c": 11.787}, "sites": [["Mo", "1a", 0, 0, 0], ["Mn", "2g", 0, 0, 0.3375], ["Pt", "1c", 0.5, 0.5, 0], ["Pt", "2e", 0, 0.5, 0.5], ["Pt", "2h", 0.5, 0.5, 0.3327], ["Pt", "4i", 0, 0.5, 0.1641]], "relaxed_in": "r²SCAN", "starting_structure": "a calculated one from the Alexandria database"}, "values": {"plasma_frequency_eV": 3.99, "rms_fermi_velocity_1e5_m_per_s": 3.69, "resistivity_times_mean_free_path_1e-16_ohm_m2": 12.9, "lowest_plasma_frequency_eV": 2.67, "highest_plasma_frequency_eV": 4.51, "resistivity_times_mean_free_path_along_best_axis_1e-16_ohm_m2": 10.3, "resistivity_times_mean_free_path_along_worst_axis_1e-16_ohm_m2": 25.0, "spin_polarisation_of_current_percent": 11}, "ground_state": {"method": "r²SCAN", "program": "dft", "energy_above_hull_meV_per_atom": 8, "magnetic_order": "ferromagnetic"}, "notes_on_the_results": {"notes": ["The plasma frequency is 4.51 eV in the ab plane and 2.67 along c, with a root mean square of 3.99.", "The resistivity times λ is 10.3 × 10⁻¹⁶ Ω m² in the ab plane and 25.0 along c, with a harmonic mean of 12.9.", "The mean plasma frequency is 2.97 eV for the majority spin and 2.67 eV for the minority spin, which add in squares. In these sums the two spins have 0.38 and 0.29 states per eV and atom, with root-mean-square velocities of 3.64 and 3.74 × 10⁵ m/s. With one relaxation time, the current's spin polarisation is 11%, in favour of the majority spin."]}, "run_times": {"this_property": ["r²SCAN single point with band energies, 9 runs (12 atoms, 648 k-points, spin-polarised): from 27 s (bands at 300 k-points) to 46 s (bands at 320 k-points) on 16 vCPUs (AMD EPYC), summing to 5.0 min.", "BoltzTraP2, band interpolation and Boltzmann transport, 4 runs (12 atoms): from 6 s (20 bands, 126 irreducible k-points) to 14 s (20 bands, 728 irreducible k-points) on 4 vCPUs (AMD EPYC), summing to 35 s.", "Together these used 83 vCPU-minutes."]}}